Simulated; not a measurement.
{"formula": "Ca2ZrTiSi2O10", "space_group": "P-1", "property": "point defect", "of": {"defect": "Si vacancy"}, "method": {"name": "HSE06 supercell at one k-point, with the atoms held where r²SCAN left them after a search in PBEsol, and corrected for its size", "program": "VASP 6.6.1, with our DFT code for the band gap and the permittivities, and pydefect 0.10.1 for the correction", "known_error": "This sort of defect wasn't checked systematically, but donors' levels deeper than 0.1 eV were 0.3 eV from measured ones on average, and anion vacancies' 0.5 eV; it binds localised holes less deeply than our study in r²SCAN, by up to 2 eV in the widest gaps."}, "notes": ["Charges from +4 to −4 were calculated, in a supercell of 80 atoms whose images lie 10.2 Å apart. There, at one mean-value k-point, away from Γ, VASP relaxed 76 defect structures with PBEsol, and then, with r²SCAN, the best at each charge that the defect held. A relaxation stops, often at its first step in the second functional, once it is predicted to gain under 4 meV more in the first or 8 meV in the second, and that gain is counted. One that runs out of steps may have up to 50 meV left. The size correction (after Kumagai and Oba) uses a static permittivity of 12 to 28 by axis.", "At a charge of −2 or above, the vacancy's holes can bond the anions around it in many ways. So further starting structures brought those anions together, or moved one towards the empty site. The most promising new structures, if any, were also relaxed in r²SCAN, and count where it finds them clearly lower. A still lower one isn't ruled out.", "Each charge's spin was chosen at a k-point that splits degenerate levels, and in PBEsol unless another came close there, so a higher one may be the true one. Only the nearest neighbours are listed, so longer bonds may be left out.", "The remaining notes are on the crystal's structure and ground state.", "In a wide-gap oxide of Ti, V, Nb, Ta, Mo or W, the gap in r²SCAN is typically 0 to 15% below the measured edge of absorption, by our tests."], "caution": "Some of these results are doubtful; see the notes after them.", "structure": {"cell": {"a": 5.415, "b": 5.583, "c": 7.252, "alpha": 104.26, "beta": 102.65, "gamma": 106.41}, "sites": [["Ca", "2i", 0.3373, 0.6684, 0.7041], ["Zr", "1a", 0, 0, 0], ["Ti", "1b", 0, 0, 0.5], ["Si", "2i", 0.323, 0.6858, 0.2556], ["O", "2i", 0.0876, 0.9294, 0.7379], ["O", "2i", 0.0943, 0.6815, 0.3733], ["O", "2i", 0.2724, 0.3915, 0.1113], ["O", "2i", 0.323, 0.8888, 0.1289], ["O", "2i", 0.3894, 0.2396, 0.5691]], "relaxed_in": "r²SCAN", "starting_structure": "a calculated one from the Materials Project"}, "values": {"host_band_gap_eV": 5.01, "stable_charges": [4, 3, 2, 0, -2, -4], "further_charges_may_be_stable": true, "transition_levels": [{"charges": "+4/+3", "above_valence_band_eV": 0.53, "below_conduction_band_eV": 4.48}, {"charges": "+3/+2", "above_valence_band_eV": 1.84, "below_conduction_band_eV": 3.18}, {"charges": "+2/0", "above_valence_band_eV": 1.91, "below_conduction_band_eV": 3.1}, {"charges": "0/-2", "above_valence_band_eV": 2.25, "below_conduction_band_eV": 2.76}, {"charges": "-2/-4", "above_valence_band_eV": 2.47, "below_conduction_band_eV": 2.54}]}, "ground_state": {"method": "r²SCAN", "program": "our DFT code", "energy_above_hull_meV_per_atom": 10, "magnetic_order": "none"}, "notes_on_the_results": {"notes": ["VASP then ran HSE06 on ten of the defect's structures and on the perfect cell, with the atoms held. Those are the states that were stable in r²SCAN or might become so, and the hybrid hasn't tested any other charge. The valence-band top is the perfect cell's highest level, moved by r²SCAN's step from its k-point to the true top, and the gap of 5.0 eV is HSE06's by our DFT code.", "A hybrid can put a charge's structures and spins in another order than r²SCAN does, and tends to favour bonds between anions. So any other one that r²SCAN had relaxed was to be repeated too, if by r²SCAN's differences of energy it would come within 0.2 eV of being stable in HSE06, or within 0.8 eV where it has more such bonds than r²SCAN's choice. That added two runs, at a charge of +3 and 0. For the charge of 0, a state with one more such bond and no unpaired electron lies 0.21 eV below the first one that HSE06 ran, and takes its place. r²SCAN had put it about as low as its own choice.", "As the Fermi level rises through the gap, the defect's charge goes from +4 to +3, then +2, then 0, then −2, then −4. (+4/+3) lies 0.53 eV above the valence-band top and 4.48 eV below the conduction-band bottom. (+3/+2) lies 1.84 eV above the valence-band top and 3.18 eV below the conduction-band bottom. (+2/0) lies 1.91 eV above the valence-band top and 3.10 eV below the conduction-band bottom. It takes more than one electron at once (negative U), and there the charge +1 lies 0.21 eV higher. (0/−2) lies 2.25 eV above the valence-band top and 2.76 eV below the conduction-band bottom. It takes more than one electron at once, but there the charge −1 lies 0.02 eV higher, so near that a negative U isn't shown. (−2/−4) lies 2.47 eV above the valence-band top and 2.54 eV below the conduction-band bottom. It takes more than one electron at once, but there the charge −3 lies 0.10 eV higher, so near that a negative U isn't shown.", "Counting from the valence-band top, the study from r²SCAN's energies, in the same gap, has (+4/+3) at 0.52 eV; (+3/+1) at 1.76 eV; (+1/0) at 1.85 eV; (0/−3) at 2.21 eV; (−3/−4) at 2.54 eV. That study's energy at a charge of −3 isn't plain r²SCAN's, whose self-interaction tends to spread a carrier. The trapped hole's energy is taken from its orbital, as calculated in the same structure without that carrier.", "At a charge of −4, one Ca atom nearby moves 1.1 Å towards the site, and then has 6 O at 2.21 to 2.68 Å. At a charge of −2, one O atom nearby moves 1.2 Å away from the site, and then has 1 O at 1.51 Å. At a charge of 0, one O atom nearby moves 1.6 Å, into the empty site, and then has 2 O at 1.43 to 1.48 Å. At a charge of +2, one O atom nearby moves 1.7 Å, into the empty site, and then has 2 O at 1.42 to 1.50 Å, while one other O atom moves 1.0 Å away from the site, and 5 atoms have between them formed 3 O–O bonds of 1.42 to 1.50 Å. At a charge of +3, with one unpaired electron and 97% of the atoms' spin on three O, one O atom nearby moves 1.9 Å, into the empty site, and then has 2 O at 1.37 Å, while one other O atom moves 1.1 Å away from the site, and 5 atoms have between them formed 3 O–O bonds of 1.37 to 1.49 Å. At a charge of +4, with two unpaired electrons and 86% of the atoms' spin on four O, one O atom nearby moves 1.4 Å, into the empty site, and then has 2 O at 1.33 to 1.38 Å, while one other O atom moves 1.2 Å away from the site, and 5 atoms have between them formed 3 O–O bonds of 1.33 to 1.38 Å.", "At a charge of +1, HSE06 leaves a force of 2.1 eV/Å, net of any in the perfect cell, on an atom of a localised state that misses being stable by 0.21 eV, so that state might gain up to some tenths of an eV by relaxing. With self-interaction taken out, the study in r²SCAN traps a hole 2.54 eV from the valence-band top, at a charge of −3. Methods can differ by half an eV or more on such a carrier, even on one structure.", "In the study in r²SCAN, the last hole at a charge of +4 is bound hardly more deeply, if at all, than one that traps itself in the perfect crystal, which gains 1.06 eV with its self-interaction avoided. So it may belong or pass to the host, and that charge may not be stable. In such a compound of Ti, HSE06's gap may be too wide as well as too narrow, and the levels' depths err with it."]}, "run_times": {"this_property": ["Our DFT code, r²SCAN single point (16 atoms, 60 k-points): 15 s on 4 vCPUs (Intel Xeon).", "Our DFT code, HSE06 single point with band energies (16 atoms, 36 k-points, bands at 2 k-points): 55 s on 16 vCPUs (AMD EPYC).", "Our DFT code, r²SCAN single point with band energies (16 atoms, 120 k-points, bands at 4 k-points): 9 s on 16 vCPUs (AMD EPYC).", "Our DFT code, r²SCAN DFPT Γ-point phonons, permittivity and Born charges with their ground state (16 atoms, 60 k-points, further k-points of its own for the field's response): 39 s on 16 vCPUs (AMD EPYC).", "pydefect, finite-size charge corrections, 88 runs: 2 to 6 s each on 4 vCPUs, summing to 3.9 min.", "Its runs, timed or not, include those on the perfect crystal, and the semilocal search for the defect's structures."]}}